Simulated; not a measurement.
{"fragment": "H2", "formula": "H2", "face": "Co(0001)", "about": "Part of a network of reactions for the thermal atomic layer deposition of Co on itself. The slab was cut from the crystal at rev-vdW-DF2's lattice (a = 2.478, c = 4.003 Å), and is 6.0 Å thick, with its lowest 50% of atoms held. It's a magnet in rev-vdW-DF2, with up to 1.7 μB on an atom, and the learned potentials that proposed its structures take no spin. In rev-vdW-DF2's tests of this slab with Cl, CO and an adatom, a finer k-mesh than the energies' moved an energy of adsorption by up to 0.02 eV (1.2%), a wider cell (where the site was the same) by 0.01 eV (0.7%), and more held layers by 0.02 eV (0.9%), where the percentages are of those energies' mean size. r²SCAN+rVV10 makes the clean slab a stronger magnet than rev-vdW-DF2 does (1.80 μB an atom against 1.67), and can stand apart on it: counted from CH₄ and H₂, it puts a C atom 0.67 eV higher, against at most 0.13 on the pure metals without spin.", "method": "Plane-wave PAW DFT. rev-vdW-DF2 made the structures and vibrations, from starts that learned potentials proposed, and r²SCAN+rVV10, optB88-vdW and RPBE are single points on those structures. optB88-vdW is close kin to rev-vdW-DF2, so their agreement shows little, and RPBE has no dispersion, so it binds large fragments too weakly. A star marks what is adsorbed. Each fragment is alone in its cell on a clean face, where a film that grows is crowded and rough. Energies are electronic, with no zero-point energy unless they say so. The slab is Co64, with its lowest 32 atoms held, in a cell of 0.85 nm² by 22.5 Å, with a dipole correction. Its k-mesh is 2×2 shifted for structures and 3×3 shifted for energies, which are extrapolated from a Gaussian smearing of 0.2 eV. Each energy had a search for lower electronic states. rev-vdW-DF2's also tested for a magnet, and the other methods have spin only where it found one. Free molecules and solids were relaxed in rev-vdW-DF2 too, in cells and meshes of their own, and each method has one cutoff for them and the slab. Atoms count as bonded within 1.22 times the sum of their covalent radii plus 0.1 Å, and hollows of different stacking aren't told apart. Wavenumbers are with the slab held still, so by the reduced mass the stretch of a bond to one of its atoms is too low, by up to about half where that atom is much the lighter.", "search": "The learned potential PET-MAD relaxed 40 starts, which were made by bringing the free molecule down onto the face, so a form that lies behind a barrier isn't among them. It then tried 16 changes to the lowest. Another learned potential relaxed 48 more starts. DFT relaxed 5 of the proposed structures.", "known_errors": ["Against 9 binding energies of H, O and small molecules on Ru, Rh and Ir, derived from measurements, the mean absolute error was 0.33 eV (29% of the mean size) in rev-vdW-DF2, 0.49 (43%) in r²SCAN+rVV10, 0.33 (29%) in optB88-vdW and 0.29 (25%) in RPBE. In rev-vdW-DF2, all of them were too strong. RPBE's error is mostly that of NH₃ and two alkanes, which it binds too weakly or not at all. In rev-vdW-DF2, 7 differences between them of over 0.2 eV (0.61 on average) were 25% off, and 100% had the right sign. So rev-vdW-DF2 missed our pass mark (0.2 eV and 25%, with differences under 50% off and 85% right in sign). Trends between faces are barely tested. No measured case had a halogen, a precursor or a large ligand, or was on Mo or a compound.", "A random 75 early fragments were searched again, about three times as hard and from another seed. In rev-vdW-DF2 that found a state over 0.1 eV lower (3% of a mean formation energy) in 6 of them, by at most 0.8 eV. The larger ones among them had had about 50 to 65 starts on PET-MAD, where later ones have 112."], "first_starts_that_became_something_else_on_PET-MAD": {"2 H*": 35}, "adsorption_energy_eV": {"reaction": "H2(g) → H2*", "rev-vdW-DF2": -0.29, "r²SCAN+rVV10": -0.34, "optB88-vdW": -0.22, "RPBE": -0.02, "range": "0.32 eV, 147% of their mean size (0.12 eV without RPBE)", "signs": "too near zero to tell"}, "desorption": {"about": "Whole, by detailed balance with an ideal gas, assuming that every collision sticks with no barrier, on 15 sites a nm². It may react sooner. The adsorbate's atoms vibrate harmonically on a rigid slab, with imaginary modes and those under 50 cm⁻¹ raised to that, which understates the entropy of what is loosely bound.", "°C": [200, 300, 400], "rev-vdW-DF2_zero_point_change_on_adsorbing_eV": 0.08, "free_energy_of_adsorption_at_10_Pa_eV": {"rev-vdW-DF2": [0.65, 0.84, 1.02], "r²SCAN+rVV10": [0.59, 0.78, 0.97], "optB88-vdW": [0.72, 0.91, 1.1]}, "log10_rate_constant_per_s": {"rev-vdW-DF2": [11.6, 12.1, 12.3], "r²SCAN+rVV10": [11.1, 11.6, 11.9], "optB88-vdW": [12.4, 12.7, 12.9], "range": [1.3, 1.1, 1.0]}, "unbound_at_this_structure_or_too_weakly_bound_for_a_rate_in": ["RPBE"]}, "in_rev-vdW-DF2": {"bonded": "H to 1 Co (×2)", "bonds_to_the_slab_Å": {"H1–Co(s)": [1.61], "H2–Co(s)": [1.61]}, "own_bonds_Å": {"H1–H2": 0.9}, "bader_charge_e": -0.07, "bader_charges_e": {"H1": -0.04, "H2": -0.04}, "work_function_eV": {"clean": 5.21, "with_it": 4.96}, "d_band_centre_of_the_bonded_atoms_when_clean_eV": -1.39, "moment_of_the_cell_μB": {"clean": 106.89, "with_it": 106.38}, "largest_move_of_a_slab_atom_Å": 0.09, "wavenumbers_cm-1": "133 294 316 832 1671 2430", "poses_and_their_eV_above_it_on_the_structures_mesh": [["H to 1 Co (×2)", 0.0], ["no bond to the slab", 0.25]], "structure_Å": "H1 0.00 0.00 1.64; H2 -0.42 -0.79 1.64; Co(s) -0.22 -0.39 0.09"}, "run_times": ["a search for a fragment's poses with the learned potential PET-MAD (66 atoms): 395 s on 16 vCPUs (Intel Xeon).", "relaxations with a learned potential, and not DFT (66 atoms): 3 s on one shared H100.", "rev-vdW-DF2 relaxation of a slab, 6 runs (64 to 66 atoms): 82 to 346 s each on 16 vCPUs (AMD EPYC, Intel Xeon).", "rev-vdW-DF2 single point on a slab, with a search for lower electronic states, 3 runs (64 to 66 atoms): 138 to 294 s each on 16 vCPUs (AMD EPYC, Intel Xeon).", "r²SCAN+rVV10 single point on a slab, with a search for lower electronic states, 2 runs (64 to 66 atoms): 241 to 482 s each on 16 vCPUs (AMD EPYC, Intel Xeon).", "optB88-vdW single point on a slab, with a search for lower electronic states, 2 runs (64 to 66 atoms): 220 to 277 s each on 16 vCPUs (Intel Xeon).", "RPBE single point on a slab, with a search for lower electronic states, 2 runs (64 to 66 atoms): 124 to 167 s each on 16 vCPUs (AMD EPYC).", "rev-vdW-DF2 force constants of an adsorbate by finite differences in the DFT code (66 atoms): 289 s on 16 vCPUs (Intel Xeon)."]}